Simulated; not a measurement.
{"material": "amorphous Ti₀.₉Ba₀.₁O₁.₉ on GaN", "family": "amorphous insulators on GaN and silicon carbide", "design": {"channel": "GaN", "host": "Ti", "guest": "Ba", "share": 0.1, "nitrogen": 0}, "what": "one periodic stack of amorphous Ti₀.₉Ba₀.₁O₁.₉ and GaN(0001), with two interfaces", "formula": "Ba4Ga120Ti34H18N120O81", "method": "Quenched from the melt with the learned potential PET-MAD, and partly relaxed in r²SCAN with the channel's inner planes held. The barriers use this stack's line-up, HSE06 edges for the channel, and dielectric-dependent PBE0 edges for the vibrating glass. The channel is two mirrored halves, whose backs are capped with hydrogen and face each other across a gap.", "check_against_measurements": {"summary": "Barriers for holes were compared with 18 photoemission values from three groups, mostly of simple oxides on GaN. A change of insulator within one group's values was 0.63 eV off, against 1.03 eV for predicting no change, but among the metal oxides alone it was hardly better than predicting no change. Barriers for electrons failed the same check (1.6 eV off, no better than no change), and oxynitrides, the interface's own dipole and the other properties are unchecked.", "properties": {"barrier for holes": {"bar": "missed, with an error in a change of 0.63 eV, where 0.5 was allowed and predicting no change gives 1.03", "least_change_taken_as_resolved": "0.65 eV"}}, "failed": {"barrier for electrons": "an error in a change of 1.63 eV, against a bar of 0.50 and 1.60 for predicting no change"}}, "known_limit": "Against 12 measured cases on GaN and SiC, ten of this method's conduction edges were within about 0.8 eV, as often high as low. MgO's was about 3 eV too low, and that of an oxide of Al and Ti 1.5 eV too high. So a change in the barrier for electrons between insulators was no better than predicting none.", "caveats": ["By our own rule, a cell is partly crystallised if its cations' strongest Bragg peak is over half a perfect crystal's. Glassy ones have 0.15 to 0.4 of it, and some lie between.", "The hybrid's gaps of these glasses can miss those of real films by about 2 eV either way. Silica's is 9.9 eV against a measured 8.9 (Afanas'ev and Stesmans, 2000), and MgO's barriers on GaN are 2.3 eV for holes and 0.1 for electrons, against a measured 1.2 and 2.8 (Supardan and colleagues, 2019)."], "against_photoemission": "This very pair wasn't compared. In the check's TiO₂ on GaN, the insulator's conduction edge over the channel's valence edge is 0.53 eV above one group's measured value, and the barrier for holes is 0.34 eV above one group's measured value. This design may miss by another amount.", "quench_ps": 14.1, "partly_crystallised": false, "strongest_bragg_peak_of_the_cations": 0.301, "barriers_ev": {"electrons": 0.787, "holes": 0.9}, "r2scan_gap_at_one_k_point_ev": 2.386, "largest_force_left_ev_angstrom": 0.081, "structure_from_learned_potential": {"lattice_angstrom": [[9.567, 5.524, 0.0], [-9.567, 5.524, 0.0], [0.0, 0.0, 45.549]], "sites_fractional": [["Ga", 0.9934, 0.4958, 0.6157], ["Ga", 0.1617, 0.8345, 0.6169], ["Ga", 0.9929, 0.9959, 0.616], ["Ga", 0.1629, 0.3371, 0.6177], ["Ga", 0.3355, 0.6651, 0.6137], ["Ga", 0.3317, 0.1658, 0.6169], ["Ga", 0.4941, 0.4966, 0.6143], ["Ga", 0.6608, 0.8345, 0.6154], ["Ga", 0.4905, 0.9921, 0.6179], ["Ga", 0.6635, 0.3374, 0.6169], ["Ga", 0.8342, 0.6649, 0.6158], ["Ga", 0.8319, 0.1658, 0.6145], ["N", 0.1643, 0.6661, 0.604], ["N", 0.3299, 0.9988, 0.6023], ["N", 0.1628, 0.1668, 0.6047], ["N", 0.3275, 0.495, 0.6002], ["N", 0.4974, 0.8357, 0.6003], ["N", 0.4958, 0.33, 0.6009], ["N", 0.665, 0.6666, 0.6036], ["N", 0.8297, 0.9983, 0.6008], ["N", 0.6599, 0.1644, 0.6048], ["N", 0.8298, 0.4985, 0.6009], ["N", 0.9973, 0.833, 0.6012], ["N", 0.9984, 0.3329, 0.6011], ["Ga", 0.1661, 0.6668, 0.5597], ["Ga", 0.3332, 0.9999, 0.5595], ["Ga", 0.1665, 0.1672, 0.5601], ["Ga", 0.3321, 0.4987, 0.5583], ["Ga", 0.5002, 0.8345, 0.5583], ["Ga", 0.4995, 0.3324, 0.5588], ["Ga", 0.6668, 0.6669, 0.5595], ["Ga", 0.8332, 0.9997, 0.5586], ["Ga", 0.6651, 0.1662, 0.5601], ["Ga", 0.8327, 0.4995, 0.5587], ["Ga", 0.9999, 0.8334, 0.5589], ["Ga", 0.0006, 0.3335, 0.5588], ["N", 0.0, 0.5, 0.5449], ["N", 0.1667, 0.8333, 0.5449], ["N", 0.0, 0.0, 0.5449], ["N", 0.1667, 0.3333, 0.5449], ["N", 0.3333, 0.6667, 0.5449], ["N", 0.3333, 0.1667, 0.5449], ["N", 0.5, 0.5, 0.5449], ["N", 0.6667, 0.8333, 0.5449], ["N", 0.5, 0.0, 0.5449], ["N", 0.6667, 0.3333, 0.5449], ["N", 0.8333, 0.6667, 0.5449], ["N", 0.8333, 0.1667, 0.5449], ["Ga", 0.0, 0.5, 0.5019], ["Ga", 0.1667, 0.8333, 0.5019], ["Ga", 0.0, 0.0, 0.5019], ["Ga", 0.1667, 0.3333, 0.5019], ["Ga", 0.3333, 0.6667, 0.5019], ["Ga", 0.3333, 0.1667, 0.5019], ["Ga", 0.5, 0.5, 0.5019], ["Ga", 0.6667, 0.8333, 0.5019], ["Ga", 0.5, 0.0, 0.5019], ["Ga", 0.6667, 0.3333, 0.5019], ["Ga", 0.8333, 0.6667, 0.5019], ["Ga", 0.8333, 0.1667, 0.5019], ["N", 0.1667, 0.6667, 0.4879], ["N", 0.3333, 1.0, 0.4879], ["N", 0.1667, 0.1667, 0.4879], ["N", 0.3333, 0.5, 0.4879], ["N", 0.5, 0.8333, 0.4879], ["N", 0.5, 0.3333, 0.4879], ["N", 0.6667, 0.6667, 0.4879], ["N", 0.8333, 1.0, 0.4879], ["N", 0.6667, 0.1667, 0.4879], ["N", 0.8333, 0.5, 0.4879], ["N", 0.0, 0.8333, 0.4879], ["N", 1.0, 0.3333, 0.4879], ["Ga", 0.1667, 0.6667, 0.4449], ["Ga", 0.3333, 1.0, 0.4449], ["Ga", 0.1667, 0.1667, 0.4449], ["Ga", 0.3333, 0.5, 0.4449], ["Ga", 0.5, 0.8333, 0.4449], ["Ga", 0.5, 0.3333, 0.4449], ["Ga", 0.6667, 0.6667, 0.4449], ["Ga", 0.8333, 1.0, 0.4449], ["Ga", 0.6667, 0.1667, 0.4449], ["Ga", 0.8333, 0.5, 0.4449], ["Ga", 0.0, 0.8333, 0.4449], ["Ga", 1.0, 0.3333, 0.4449], ["N", 0.0, 0.5, 0.4309], ["N", 0.1667, 0.8333, 0.4309], ["N", 0.0, 0.0, 0.4309], ["N", 0.1667, 0.3333, 0.4309], ["N", 0.3333, 0.6667, 0.4309], ["N", 0.3333, 0.1667, 0.4309], ["N", 0.5, 0.5, 0.4309], ["N", 0.6667, 0.8333, 0.4309], ["N", 0.5, 0.0, 0.4309], ["N", 0.6667, 0.3333, 0.4309], ["N", 0.8333, 0.6667, 0.4309], ["N", 0.8333, 0.1667, 0.4309], ["Ga", 0.0, 0.5, 0.3879], ["Ga", 0.1667, 0.8333, 0.3879], ["Ga", 0.0, 0.0, 0.3879], ["Ga", 0.1667, 0.3333, 0.3879], ["Ga", 0.3333, 0.6667, 0.3879], ["Ga", 0.3333, 0.1667, 0.3879], ["Ga", 0.5, 0.5, 0.3879], ["Ga", 0.6667, 0.8333, 0.3879], ["Ga", 0.5, 0.0, 0.3879], ["Ga", 0.6667, 0.3333, 0.3879], ["Ga", 0.8333, 0.6667, 0.3879], ["Ga", 0.8333, 0.1667, 0.3879], ["N", 0.1667, 0.6667, 0.3739], ["N", 0.3333, 1.0, 0.3739], ["N", 0.1667, 0.1667, 0.3739], ["N", 0.3333, 0.5, 0.3739], ["N", 0.5, 0.8333, 0.3739], ["N", 0.5, 0.3333, 0.3739], ["N", 0.6667, 0.6667, 0.3739], ["N", 0.8333, 1.0, 0.3739], ["N", 0.6667, 0.1667, 0.3739], ["N", 0.8333, 0.5, 0.3739], ["N", 0.0, 0.8333, 0.3739], ["N", 1.0, 0.3333, 0.3739], ["H", 0.3333, 1.0, 0.3515], ["H", 0.1667, 0.1667, 0.3515], ["H", 0.3333, 0.5, 0.3515], ["H", 0.5, 0.8333, 0.3515], ["H", 0.6667, 0.6667, 0.3515], ["H", 0.6667, 0.1667, 0.3515], ["H", 0.8333, 0.5, 0.3515], ["H", 0.0, 0.8333, 0.3515], ["H", 1.0, 0.3333, 0.3515], ["Ga", 0.0038, 0.5021, 0.0015], ["Ga", 0.1689, 0.8338, 0.9997], ["Ga", 0.0005, 0.002, 0.0014], ["Ga", 0.1667, 0.3341, 0.9994], ["Ga", 0.336, 0.6685, 0.0001], ["Ga", 0.3386, 0.1731, 0.9978], ["Ga", 0.5065, 0.5024, 0.9983], ["Ga", 0.6691, 0.8349, 0.0017], ["Ga", 0.5024, 0.0009, 0.9999], ["Ga", 0.6699, 0.3365, 0.0006], ["Ga", 0.8363, 0.6678, 0.0005], ["Ga", 0.8342, 0.1678, 0.0014], ["N", 0.1702, 0.6687, 0.0147], ["N", 0.3349, 0.0037, 0.0124], ["N", 0.1707, 0.1691, 0.0132], ["N", 0.3373, 0.5008, 0.0125], ["N", 0.5012, 0.8342, 0.0145], ["N", 0.5031, 0.3362, 0.0141], ["N", 0.6696, 0.668, 0.0144], ["N", 0.8334, 0.0019, 0.0155], ["N", 0.6673, 0.1687, 0.0144], ["N", 0.8364, 0.5015, 0.0147], ["N", 0.0034, 0.8352, 0.0138], ["N", 0.001, 0.3344, 0.0148], ["Ga", 0.1674, 0.6671, 0.0572], ["Ga", 0.3337, 0.0011, 0.0561], ["Ga", 0.168, 0.1674, 0.0564], ["Ga", 0.3343, 0.5001, 0.0561], ["Ga", 0.5, 0.8335, 0.0571], ["Ga", 0.5002, 0.3338, 0.0566], ["Ga", 0.6667, 0.6662, 0.057], ["Ga", 0.8332, 0.0003, 0.0577], ["Ga", 0.6667, 0.167, 0.057], ["Ga", 0.8335, 0.5, 0.0572], ["Ga", 0.0005, 0.8333, 0.0569], ["Ga", 0.0003, 0.3334, 0.0573], ["N", 0.0, 0.5, 0.0711], ["N", 0.1667, 0.8333, 0.0711], ["N", 0.0, 0.0, 0.0711], ["N", 0.1667, 0.3333, 0.0711], ["N", 0.3333, 0.6667, 0.0711], ["N", 0.3333, 0.1667, 0.0711], ["N", 0.5, 0.5, 0.0711], ["N", 0.6667, 0.8333, 0.0711], ["N", 0.5, 0.0, 0.0711], ["N", 0.6667, 0.3333, 0.0711], ["N", 0.8333, 0.6667, 0.0711], ["N", 0.8333, 0.1667, 0.0711], ["Ga", 0.0, 0.5, 0.114], ["Ga", 0.1667, 0.8333, 0.114], ["Ga", 0.0, 0.0, 0.114], ["Ga", 0.1667, 0.3333, 0.114], ["Ga", 0.3333, 0.6667, 0.114], ["Ga", 0.3333, 0.1667, 0.114], ["Ga", 0.5, 0.5, 0.114], ["Ga", 0.6667, 0.8333, 0.114], ["Ga", 0.5, 0.0, 0.114], ["Ga", 0.6667, 0.3333, 0.114], ["Ga", 0.8333, 0.6667, 0.114], ["Ga", 0.8333, 0.1667, 0.114], ["N", 0.1667, 0.6667, 0.1281], ["N", 0.3333, 1.0, 0.1281], ["N", 0.1667, 0.1667, 0.1281], ["N", 0.3333, 0.5, 0.1281], ["N", 0.5, 0.8333, 0.1281], ["N", 0.5, 0.3333, 0.1281], ["N", 0.6667, 0.6667, 0.1281], ["N", 0.8333, 1.0, 0.1281], ["N", 0.6667, 0.1667, 0.1281], ["N", 0.8333, 0.5, 0.1281], ["N", 0.0, 0.8333, 0.1281], ["N", 1.0, 0.3333, 0.1281], ["Ga", 0.1667, 0.6667, 0.1711], ["Ga", 0.3333, 1.0, 0.1711], ["Ga", 0.1667, 0.1667, 0.1711], ["Ga", 0.3333, 0.5, 0.1711], ["Ga", 0.5, 0.8333, 0.1711], ["Ga", 0.5, 0.3333, 0.1711], ["Ga", 0.6667, 0.6667, 0.1711], ["Ga", 0.8333, 1.0, 0.1711], ["Ga", 0.6667, 0.1667, 0.1711], ["Ga", 0.8333, 0.5, 0.1711], ["Ga", 0.0, 0.8333, 0.1711], ["Ga", 1.0, 0.3333, 0.1711], ["N", 0.0, 0.5, 0.1851], ["N", 0.1667, 0.8333, 0.1851], ["N", 0.0, 0.0, 0.1851], ["N", 0.1667, 0.3333, 0.1851], ["N", 0.3333, 0.6667, 0.1851], ["N", 0.3333, 0.1667, 0.1851], ["N", 0.5, 0.5, 0.1851], ["N", 0.6667, 0.8333, 0.1851], ["N", 0.5, 0.0, 0.1851], ["N", 0.6667, 0.3333, 0.1851], ["N", 0.8333, 0.6667, 0.1851], ["N", 0.8333, 0.1667, 0.1851], ["Ga", 0.0, 0.5, 0.2281], ["Ga", 0.1667, 0.8333, 0.2281], ["Ga", 0.0, 0.0, 0.2281], ["Ga", 0.1667, 0.3333, 0.2281], ["Ga", 0.3333, 0.6667, 0.2281], ["Ga", 0.3333, 0.1667, 0.2281], ["Ga", 0.5, 0.5, 0.2281], ["Ga", 0.6667, 0.8333, 0.2281], ["Ga", 0.5, 0.0, 0.2281], ["Ga", 0.6667, 0.3333, 0.2281], ["Ga", 0.8333, 0.6667, 0.2281], ["Ga", 0.8333, 0.1667, 0.2281], ["N", 0.1667, 0.6667, 0.2421], ["N", 0.3333, 1.0, 0.2421], ["N", 0.1667, 0.1667, 0.2421], ["N", 0.3333, 0.5, 0.2421], ["N", 0.5, 0.8333, 0.2421], ["N", 0.5, 0.3333, 0.2421], ["N", 0.6667, 0.6667, 0.2421], ["N", 0.8333, 1.0, 0.2421], ["N", 0.6667, 0.1667, 0.2421], ["N", 0.8333, 0.5, 0.2421], ["N", 0.0, 0.8333, 0.2421], ["N", 1.0, 0.3333, 0.2421], ["H", 0.3333, 1.0, 0.2645], ["H", 0.1667, 0.1667, 0.2645], ["H", 0.3333, 0.5, 0.2645], ["H", 0.5, 0.8333, 0.2645], ["H", 0.6667, 0.6667, 0.2645], ["H", 0.6667, 0.1667, 0.2645], ["H", 0.8333, 0.5, 0.2645], ["H", 0.0, 0.8333, 0.2645], ["H", 1.0, 0.3333, 0.2645], ["O", 0.9992, 0.6792, 0.8117], ["Ti", 0.8177, 0.9953, 0.6799], ["Ti", 0.7272, 0.2663, 0.843], ["Ti", 0.8028, 0.3004, 0.7766], ["Ti", 0.9601, 0.825, 0.683], ["O", 0.4342, 0.9297, 0.6583], ["O", 0.4213, 0.9271, 0.8201], ["O", 0.3381, 0.6897, 0.9595], ["O", 0.9676, 0.0013, 0.9624], ["O", 0.2839, 0.2626, 0.8504], ["O", 0.9477, 0.9569, 0.6559], ["Ti", 0.6578, 0.6562, 0.7221], ["O", 0.6743, 0.8757, 0.8516], ["O", 0.5796, 0.3218, 0.8511], ["Ti", 0.9771, 0.6876, 0.852], ["Ba", 0.9443, 0.0008, 0.8646], ["Ti", 0.4209, 0.334, 0.8258], ["O", 0.6549, 0.3807, 0.656], ["O", 0.8413, 0.8944, 0.8118], ["Ti", 0.6381, 0.2593, 0.7232], ["O", 0.0857, 0.8599, 0.8624], ["O", 0.5379, 0.533, 0.8453], ["O", 0.8325, 0.651, 0.9601], ["O", 0.4131, 0.1671, 0.8112], ["O", 0.5733, 0.2242, 0.7622], ["Ti", 0.001, 0.2271, 0.744], ["O", 0.7542, 0.1776, 0.7427], ["O", 0.1063, 0.4467, 0.9075], ["O", 0.6708, 0.8287, 0.9607], ["O", 0.366, 0.3992, 0.794], ["O", 0.9616, 0.1496, 0.9142], ["Ti", 0.8507, 0.8611, 0.7736], ["O", 0.3617, 0.3721, 0.7028], ["Ti", 0.8481, 0.5759, 0.788], ["O", 0.5507, 0.9552, 0.7705], ["O", 0.3101, 0.6393, 0.6966], ["O", 0.8976, 0.2917, 0.8576], ["O", 0.2893, 0.982, 0.7657], ["O", 0.9855, 0.8234, 0.7611], ["O", 0.7945, 0.6796, 0.8559], ["Ti", 0.8423, 0.9947, 0.9379], ["O", 0.541, 0.1866, 0.9157], ["Ti", 0.4831, 0.3213, 0.6792], ["Ti", 0.6553, 0.4912, 0.8715], ["Ti", 0.4863, 0.8018, 0.6795], ["O", 0.1534, 0.8659, 0.6568], ["O", 0.0912, 0.5935, 0.8577], ["O", 0.5275, 0.0008, 0.9599], ["O", 0.9242, 0.1492, 0.7044], ["Ti", 0.6864, 0.6805, 0.934], ["O", 0.1352, 0.3356, 0.96], ["O", 0.3031, 0.8659, 0.7115], ["O", 0.8745, 0.6638, 0.6554], ["Ti", 0.155, 0.8576, 0.7422], ["O", 0.8217, 0.4725, 0.8676], ["O", 0.6591, 0.9953, 0.9173], ["O", 0.0664, 0.3964, 0.7161], ["Ti", 0.3061, 0.9703, 0.682], ["O", 0.3557, 0.1578, 0.6576], ["O", 0.0097, 0.6261, 0.9127], ["O", 0.482, 0.3863, 0.8999], ["O", 0.6173, 0.09, 0.8571], ["Ti", 0.1576, 0.5918, 0.7212], ["Ti", 0.5973, 0.959, 0.8246], ["Ba", 0.334, 0.4893, 0.885], ["Ti", 0.9566, 0.3201, 0.6805], ["O", 0.9469, 0.4493, 0.6546], ["O", 0.8298, 0.6569, 0.7076], ["O", 0.8325, 0.4614, 0.7562], ["O", 0.6582, 0.8826, 0.6546], ["O", 0.28, 0.5416, 0.7531], ["O", 0.0118, 0.5159, 0.9605], ["O", 0.6862, 0.7981, 0.7503], ["Ti", 0.0001, 0.3087, 0.9352], ["O", 0.6387, 0.417, 0.708], ["O", 0.7858, 0.4084, 0.8092], ["O", 0.7046, 0.1502, 0.8076], ["O", 0.5344, 0.5225, 0.7451], ["O", 0.7226, 0.5465, 0.9132], ["O", 0.3422, 0.7959, 0.9117], ["Ti", 0.6599, 0.1508, 0.9343], ["O", 0.546, 0.6627, 0.6946], ["O", 0.6298, 0.9405, 0.7058], ["O", 0.83, 0.1655, 0.9602], ["O", 0.1669, 0.25, 0.7489], ["Ti", 0.4982, 0.8265, 0.9328], ["O", 0.4508, 0.4442, 0.6532], ["Ti", 0.3406, 0.4914, 0.6782], ["O", 0.8372, 0.8718, 0.7027], ["Ti", 0.6823, 0.9775, 0.7455], ["O", 0.5363, 0.6924, 0.9163], ["O", 0.1728, 0.8131, 0.9591], ["O", 0.1435, 0.6916, 0.7535], ["Ti", 0.8611, 0.5198, 0.9367], ["O", 0.866, 0.1647, 0.6542], ["Ti", 0.8315, 0.5108, 0.6844], ["Ti", 0.9725, 0.4485, 0.8806], ["O", 0.1181, 0.9311, 0.7068], ["O", 0.8403, 0.3409, 0.9187], ["O", 0.7387, 0.6534, 0.7917], ["Ti", 0.4532, 0.0698, 0.7854], ["O", 0.9759, 0.3241, 0.7761], ["O", 0.4802, 0.1549, 0.7022], ["O", 0.5348, 0.7565, 0.8096], ["O", 0.3713, 0.2178, 0.958], ["Ba", 0.2514, 0.6576, 0.8008], ["Ti", 0.3432, 0.4236, 0.755], ["Ti", 0.1826, 0.691, 0.9368], ["O", 0.803, 0.3265, 0.6973], ["Ba", 0.3662, 0.0508, 0.8691], ["O", 0.0224, 0.6016, 0.7006], ["Ti", 0.6635, 0.731, 0.8278], ["Ti", 0.5166, 0.3364, 0.9361], ["O", 0.4137, 0.6628, 0.6493], ["O", 0.6795, 0.3417, 0.9593], ["O", 0.8759, 0.0394, 0.7602], ["O", 0.1656, 0.3812, 0.6585], ["O", 0.5438, 0.509, 0.9581], ["O", 0.8192, 0.8433, 0.9155]]}, "structure_after_r2scan": {"lattice_angstrom": [[9.567, 5.524, 0.0], [-9.567, 5.524, 0.0], [0.0, 0.0, 45.549]], "sites_fractional": [["Ga", 0.9926, 0.4936, 0.6158], ["Ga", 0.1617, 0.8327, 0.617], ["Ga", 0.9929, 0.9939, 0.6161], ["Ga", 0.1623, 0.3349, 0.6173], ["Ga", 0.3359, 0.663, 0.6137], ["Ga", 0.3318, 0.1638, 0.6169], ["Ga", 0.4938, 0.4951, 0.6144], ["Ga", 0.6612, 0.8325, 0.6152], ["Ga", 0.4894, 0.9894, 0.618], ["Ga", 0.6633, 0.336, 0.6167], ["Ga", 0.8344, 0.6633, 0.6156], ["Ga", 0.8314, 0.1638, 0.6147], ["N", 0.1643, 0.6641, 0.6041], ["N", 0.3297, 0.9968, 0.6022], ["N", 0.1627, 0.1649, 0.6046], ["N", 0.3274, 0.4929, 0.6001], ["N", 0.4976, 0.8341, 0.6003], ["N", 0.4956, 0.3287, 0.601], ["N", 0.6649, 0.6647, 0.6034], ["N", 0.83, 0.9969, 0.6009], ["N", 0.6594, 0.1625, 0.6048], ["N", 0.8299, 0.497, 0.6008], ["N", 0.9975, 0.8315, 0.6012], ["N", 0.9975, 0.3309, 0.6011], ["Ga", 0.1661, 0.6666, 0.5598], ["Ga", 0.3333, 0.9998, 0.5595], ["Ga", 0.1664, 0.167, 0.5602], ["Ga", 0.3322, 0.4984, 0.5583], ["Ga", 0.5002, 0.8345, 0.5584], ["Ga", 0.4995, 0.3322, 0.5589], ["Ga", 0.6668, 0.6666, 0.5595], ["Ga", 0.8333, 0.9996, 0.5587], ["Ga", 0.6649, 0.1659, 0.5602], ["Ga", 0.8327, 0.4995, 0.5587], ["Ga", 0.9999, 0.8333, 0.5589], ["Ga", 0.0005, 0.3333, 0.5588], ["N", 0.0, 0.5, 0.5449], ["N", 0.1667, 0.8333, 0.5449], ["N", 0.0, 0.0, 0.5449], ["N", 0.1667, 0.3333, 0.5449], ["N", 0.3333, 0.6667, 0.5449], ["N", 0.3333, 0.1667, 0.5449], ["N", 0.5, 0.5, 0.5449], ["N", 0.6667, 0.8333, 0.5449], ["N", 0.5, 0.0, 0.5449], ["N", 0.6667, 0.3333, 0.5449], ["N", 0.8333, 0.6667, 0.5449], ["N", 0.8333, 0.1667, 0.5449], ["Ga", 0.0, 0.5, 0.5019], ["Ga", 0.1667, 0.8333, 0.5019], ["Ga", 0.0, 0.0, 0.5019], ["Ga", 0.1667, 0.3333, 0.5019], ["Ga", 0.3333, 0.6667, 0.5019], ["Ga", 0.3333, 0.1667, 0.5019], ["Ga", 0.5, 0.5, 0.5019], ["Ga", 0.6667, 0.8333, 0.5019], ["Ga", 0.5, 0.0, 0.5019], ["Ga", 0.6667, 0.3333, 0.5019], ["Ga", 0.8333, 0.6667, 0.5019], ["Ga", 0.8333, 0.1667, 0.5019], ["N", 0.1667, 0.6667, 0.4879], ["N", 0.3333, 1.0, 0.4879], ["N", 0.1667, 0.1667, 0.4879], ["N", 0.3333, 0.5, 0.4879], ["N", 0.5, 0.8333, 0.4879], ["N", 0.5, 0.3333, 0.4879], ["N", 0.6667, 0.6667, 0.4879], ["N", 0.8333, 1.0, 0.4879], ["N", 0.6667, 0.1667, 0.4879], ["N", 0.8333, 0.5, 0.4879], ["N", 0.0, 0.8333, 0.4879], ["N", 1.0, 0.3333, 0.4879], ["Ga", 0.1667, 0.6667, 0.4449], ["Ga", 0.3333, 1.0, 0.4449], ["Ga", 0.1667, 0.1667, 0.4449], ["Ga", 0.3333, 0.5, 0.4449], ["Ga", 0.5, 0.8333, 0.4449], ["Ga", 0.5, 0.3333, 0.4449], ["Ga", 0.6667, 0.6667, 0.4449], ["Ga", 0.8333, 1.0, 0.4449], ["Ga", 0.6667, 0.1667, 0.4449], ["Ga", 0.8333, 0.5, 0.4449], ["Ga", 0.0, 0.8333, 0.4449], ["Ga", 1.0, 0.3333, 0.4449], ["N", 0.0, 0.5, 0.4309], ["N", 0.1667, 0.8333, 0.4309], ["N", 0.0, 0.0, 0.4309], ["N", 0.1667, 0.3333, 0.4309], ["N", 0.3333, 0.6667, 0.4309], ["N", 0.3333, 0.1667, 0.4309], ["N", 0.5, 0.5, 0.4309], ["N", 0.6667, 0.8333, 0.4309], ["N", 0.5, 0.0, 0.4309], ["N", 0.6667, 0.3333, 0.4309], ["N", 0.8333, 0.6667, 0.4309], ["N", 0.8333, 0.1667, 0.4309], ["Ga", 0.0, 0.5, 0.3879], ["Ga", 0.1667, 0.8333, 0.3879], ["Ga", 0.0, 0.0, 0.3879], ["Ga", 0.1667, 0.3333, 0.3879], ["Ga", 0.3333, 0.6667, 0.3879], ["Ga", 0.3333, 0.1667, 0.3879], ["Ga", 0.5, 0.5, 0.3879], ["Ga", 0.6667, 0.8333, 0.3879], ["Ga", 0.5, 0.0, 0.3879], ["Ga", 0.6667, 0.3333, 0.3879], ["Ga", 0.8333, 0.6667, 0.3879], ["Ga", 0.8333, 0.1667, 0.3879], ["N", 0.1667, 0.6667, 0.3739], ["N", 0.3333, 1.0, 0.3739], ["N", 0.1667, 0.1667, 0.3739], ["N", 0.3333, 0.5, 0.3739], ["N", 0.5, 0.8333, 0.3739], ["N", 0.5, 0.3333, 0.3739], ["N", 0.6667, 0.6667, 0.3739], ["N", 0.8333, 1.0, 0.3739], ["N", 0.6667, 0.1667, 0.3739], ["N", 0.8333, 0.5, 0.3739], ["N", 0.0, 0.8333, 0.3739], ["N", 1.0, 0.3333, 0.3739], ["H", 0.3333, 1.0, 0.3515], ["H", 0.1667, 0.1667, 0.3515], ["H", 0.3333, 0.5, 0.3515], ["H", 0.5, 0.8333, 0.3515], ["H", 0.6667, 0.6667, 0.3515], ["H", 0.6667, 0.1667, 0.3515], ["H", 0.8333, 0.5, 0.3515], ["H", 0.0, 0.8333, 0.3515], ["H", 1.0, 0.3333, 0.3515], ["Ga", 0.0051, 0.5033, 0.0012], ["Ga", 0.1696, 0.8354, 0.9998], ["Ga", 0.0017, 0.0031, 0.0012], ["Ga", 0.1676, 0.3351, 0.9995], ["Ga", 0.3365, 0.6698, 0.9999], ["Ga", 0.34, 0.1753, 0.9978], ["Ga", 0.5079, 0.5039, 0.9985], ["Ga", 0.6701, 0.8356, 0.0016], ["Ga", 0.5034, 0.0019, 0.9995], ["Ga", 0.6712, 0.3382, 0.0005], ["Ga", 0.8383, 0.669, 0.0009], ["Ga", 0.8351, 0.1688, 0.0012], ["N", 0.1712, 0.6702, 0.0147], ["N", 0.3365, 0.0052, 0.0123], ["N", 0.1717, 0.1701, 0.0132], ["N", 0.3384, 0.5023, 0.0124], ["N", 0.5025, 0.8355, 0.0143], ["N", 0.5049, 0.3381, 0.0142], ["N", 0.6714, 0.6694, 0.0144], ["N", 0.8344, 0.0029, 0.0153], ["N", 0.6681, 0.1696, 0.0141], ["N", 0.838, 0.5024, 0.0148], ["N", 0.0046, 0.8367, 0.014], ["N", 0.0019, 0.3354, 0.0148], ["Ga", 0.1674, 0.6672, 0.0571], ["Ga", 0.3339, 0.0013, 0.0561], ["Ga", 0.168, 0.1675, 0.0564], ["Ga", 0.3344, 0.5003, 0.0561], ["Ga", 0.5001, 0.8337, 0.057], ["Ga", 0.5005, 0.334, 0.0567], ["Ga", 0.6669, 0.6665, 0.057], ["Ga", 0.8332, 0.0004, 0.0576], ["Ga", 0.6667, 0.1671, 0.0569], ["Ga", 0.8337, 0.5, 0.0573], ["Ga", 0.0007, 0.8336, 0.057], ["Ga", 0.0003, 0.3336, 0.0572], ["N", 0.0, 0.5, 0.0711], ["N", 0.1667, 0.8333, 0.0711], ["N", 0.0, 0.0, 0.0711], ["N", 0.1667, 0.3333, 0.0711], ["N", 0.3333, 0.6667, 0.0711], ["N", 0.3333, 0.1667, 0.0711], ["N", 0.5, 0.5, 0.0711], ["N", 0.6667, 0.8333, 0.0711], ["N", 0.5, 0.0, 0.0711], ["N", 0.6667, 0.3333, 0.0711], ["N", 0.8333, 0.6667, 0.0711], ["N", 0.8333, 0.1667, 0.0711], ["Ga", 0.0, 0.5, 0.114], ["Ga", 0.1667, 0.8333, 0.114], ["Ga", 0.0, 0.0, 0.114], ["Ga", 0.1667, 0.3333, 0.114], ["Ga", 0.3333, 0.6667, 0.114], ["Ga", 0.3333, 0.1667, 0.114], ["Ga", 0.5, 0.5, 0.114], ["Ga", 0.6667, 0.8333, 0.114], ["Ga", 0.5, 0.0, 0.114], ["Ga", 0.6667, 0.3333, 0.114], ["Ga", 0.8333, 0.6667, 0.114], ["Ga", 0.8333, 0.1667, 0.114], ["N", 0.1667, 0.6667, 0.1281], ["N", 0.3333, 1.0, 0.1281], ["N", 0.1667, 0.1667, 0.1281], ["N", 0.3333, 0.5, 0.1281], ["N", 0.5, 0.8333, 0.1281], ["N", 0.5, 0.3333, 0.1281], ["N", 0.6667, 0.6667, 0.1281], ["N", 0.8333, 1.0, 0.1281], ["N", 0.6667, 0.1667, 0.1281], ["N", 0.8333, 0.5, 0.1281], ["N", 0.0, 0.8333, 0.1281], ["N", 1.0, 0.3333, 0.1281], ["Ga", 0.1667, 0.6667, 0.1711], ["Ga", 0.3333, 1.0, 0.1711], ["Ga", 0.1667, 0.1667, 0.1711], ["Ga", 0.3333, 0.5, 0.1711], ["Ga", 0.5, 0.8333, 0.1711], ["Ga", 0.5, 0.3333, 0.1711], ["Ga", 0.6667, 0.6667, 0.1711], ["Ga", 0.8333, 1.0, 0.1711], ["Ga", 0.6667, 0.1667, 0.1711], ["Ga", 0.8333, 0.5, 0.1711], ["Ga", 0.0, 0.8333, 0.1711], ["Ga", 1.0, 0.3333, 0.1711], ["N", 0.0, 0.5, 0.1851], ["N", 0.1667, 0.8333, 0.1851], ["N", 0.0, 0.0, 0.1851], ["N", 0.1667, 0.3333, 0.1851], ["N", 0.3333, 0.6667, 0.1851], ["N", 0.3333, 0.1667, 0.1851], ["N", 0.5, 0.5, 0.1851], ["N", 0.6667, 0.8333, 0.1851], ["N", 0.5, 0.0, 0.1851], ["N", 0.6667, 0.3333, 0.1851], ["N", 0.8333, 0.6667, 0.1851], ["N", 0.8333, 0.1667, 0.1851], ["Ga", 0.0, 0.5, 0.2281], ["Ga", 0.1667, 0.8333, 0.2281], ["Ga", 0.0, 0.0, 0.2281], ["Ga", 0.1667, 0.3333, 0.2281], ["Ga", 0.3333, 0.6667, 0.2281], ["Ga", 0.3333, 0.1667, 0.2281], ["Ga", 0.5, 0.5, 0.2281], ["Ga", 0.6667, 0.8333, 0.2281], ["Ga", 0.5, 0.0, 0.2281], ["Ga", 0.6667, 0.3333, 0.2281], ["Ga", 0.8333, 0.6667, 0.2281], ["Ga", 0.8333, 0.1667, 0.2281], ["N", 0.1667, 0.6667, 0.2421], ["N", 0.3333, 1.0, 0.2421], ["N", 0.1667, 0.1667, 0.2421], ["N", 0.3333, 0.5, 0.2421], ["N", 0.5, 0.8333, 0.2421], ["N", 0.5, 0.3333, 0.2421], ["N", 0.6667, 0.6667, 0.2421], ["N", 0.8333, 1.0, 0.2421], ["N", 0.6667, 0.1667, 0.2421], ["N", 0.8333, 0.5, 0.2421], ["N", 0.0, 0.8333, 0.2421], ["N", 1.0, 0.3333, 0.2421], ["H", 0.3333, 1.0, 0.2645], ["H", 0.1667, 0.1667, 0.2645], ["H", 0.3333, 0.5, 0.2645], ["H", 0.5, 0.8333, 0.2645], ["H", 0.6667, 0.6667, 0.2645], ["H", 0.6667, 0.1667, 0.2645], ["H", 0.8333, 0.5, 0.2645], ["H", 0.0, 0.8333, 0.2645], ["H", 1.0, 0.3333, 0.2645], ["O", 0.0007, 0.6786, 0.8122], ["Ti", 0.8214, 0.9941, 0.6798], ["Ti", 0.7329, 0.2746, 0.8433], ["Ti", 0.8025, 0.3019, 0.7763], ["Ti", 0.9594, 0.8194, 0.683], ["O", 0.4334, 0.9242, 0.6584], ["O", 0.4288, 0.9336, 0.8192], ["O", 0.3371, 0.6931, 0.9595], ["O", 0.9698, 0.9999, 0.9621], ["O", 0.2885, 0.2653, 0.8502], ["O", 0.9499, 0.9546, 0.656], ["Ti", 0.6597, 0.6577, 0.7226], ["O", 0.6843, 0.8826, 0.8527], ["O", 0.5818, 0.3258, 0.8515], ["Ti", 0.9823, 0.6914, 0.8523], ["Ba", 0.9537, 0.0082, 0.8643], ["Ti", 0.4252, 0.3369, 0.8257], ["O", 0.6549, 0.3787, 0.6558], ["O", 0.8466, 0.8978, 0.8122], ["Ti", 0.6336, 0.2467, 0.7227], ["O", 0.0916, 0.8652, 0.8615], ["O", 0.5436, 0.5379, 0.8454], ["O", 0.8416, 0.6529, 0.9607], ["O", 0.4188, 0.1727, 0.8105], ["O", 0.5774, 0.2208, 0.762], ["Ti", 0.0028, 0.2296, 0.744], ["O", 0.7601, 0.1779, 0.7424], ["O", 0.1083, 0.4456, 0.9073], ["O", 0.6705, 0.83, 0.9606], ["O", 0.3689, 0.4074, 0.795], ["O", 0.9621, 0.1493, 0.9142], ["Ti", 0.8542, 0.8648, 0.7739], ["O", 0.361, 0.3676, 0.702], ["Ti", 0.8489, 0.5782, 0.7884], ["O", 0.5448, 0.955, 0.767], ["O", 0.3101, 0.6353, 0.6952], ["O", 0.9021, 0.2976, 0.857], ["O", 0.2884, 0.9754, 0.7664], ["O", 0.9815, 0.8165, 0.7614], ["O", 0.8005, 0.6811, 0.8566], ["Ti", 0.8443, 0.9951, 0.9379], ["O", 0.5451, 0.1949, 0.9157], ["Ti", 0.4787, 0.3164, 0.6794], ["Ti", 0.6589, 0.4956, 0.872], ["Ti", 0.4915, 0.7955, 0.6793], ["O", 0.1538, 0.8624, 0.6568], ["O", 0.0955, 0.5975, 0.8584], ["O", 0.5261, 0.0005, 0.9594], ["O", 0.9289, 0.1486, 0.7043], ["Ti", 0.6738, 0.6847, 0.9333], ["O", 0.1358, 0.3334, 0.9602], ["O", 0.2937, 0.8506, 0.7115], ["O", 0.8737, 0.6608, 0.6551], ["Ti", 0.1527, 0.8528, 0.7426], ["O", 0.8227, 0.472, 0.8681], ["O", 0.6583, 0.9988, 0.9169], ["O", 0.068, 0.3984, 0.7156], ["Ti", 0.3067, 0.9628, 0.6822], ["O", 0.3554, 0.1535, 0.6574], ["O", 0.0098, 0.6252, 0.9127], ["O", 0.4816, 0.3935, 0.9002], ["O", 0.6206, 0.0953, 0.8582], ["Ti", 0.1569, 0.5965, 0.7197], ["Ti", 0.6067, 0.9689, 0.8277], ["Ba", 0.3362, 0.4967, 0.8831], ["Ti", 0.9566, 0.3177, 0.6806], ["O", 0.9432, 0.4442, 0.6543], ["O", 0.8216, 0.6471, 0.707], ["O", 0.8354, 0.4644, 0.757], ["O", 0.6608, 0.8778, 0.6545], ["O", 0.2881, 0.5463, 0.7526], ["O", 0.0136, 0.5151, 0.9603], ["O", 0.6888, 0.7994, 0.7507], ["Ti", 0.0017, 0.3089, 0.9353], ["O", 0.6324, 0.403, 0.7079], ["O", 0.7837, 0.4071, 0.8094], ["O", 0.7089, 0.1486, 0.8084], ["O", 0.5369, 0.5194, 0.7447], ["O", 0.7226, 0.5472, 0.9138], ["O", 0.3394, 0.802, 0.9121], ["Ti", 0.6685, 0.1595, 0.9329], ["O", 0.547, 0.6617, 0.6947], ["O", 0.6347, 0.9409, 0.7049], ["O", 0.8302, 0.1649, 0.9602], ["O", 0.1703, 0.2545, 0.7493], ["Ti", 0.4936, 0.8367, 0.9334], ["O", 0.4517, 0.4415, 0.6533], ["Ti", 0.3374, 0.4875, 0.6777], ["O", 0.8383, 0.8677, 0.7026], ["Ti", 0.684, 0.9778, 0.7448], ["O", 0.5317, 0.6961, 0.9158], ["O", 0.1688, 0.8146, 0.9592], ["O", 0.1381, 0.6859, 0.7535], ["Ti", 0.8575, 0.5247, 0.9376], ["O", 0.8649, 0.1608, 0.6542], ["Ti", 0.8226, 0.5018, 0.6836], ["Ti", 0.9762, 0.4524, 0.8812], ["O", 0.1159, 0.9239, 0.7072], ["O", 0.841, 0.3362, 0.9186], ["O", 0.7385, 0.6544, 0.7927], ["Ti", 0.4539, 0.0656, 0.7857], ["O", 0.9761, 0.3259, 0.7756], ["O", 0.4741, 0.142, 0.7021], ["O", 0.5416, 0.7644, 0.8107], ["O", 0.3745, 0.2236, 0.9583], ["Ba", 0.2612, 0.6644, 0.7999], ["Ti", 0.3458, 0.4261, 0.7556], ["Ti", 0.1784, 0.6917, 0.9373], ["O", 0.8021, 0.3227, 0.6972], ["Ba", 0.3674, 0.0548, 0.8689], ["O", 0.0211, 0.6009, 0.6994], ["Ti", 0.6689, 0.7355, 0.828], ["Ti", 0.519, 0.3414, 0.936], ["O", 0.4174, 0.6575, 0.6486], ["O", 0.684, 0.3484, 0.9593], ["O", 0.8808, 0.0408, 0.7601], ["O", 0.1644, 0.3777, 0.658], ["O", 0.5478, 0.5154, 0.9584], ["O", 0.8157, 0.8443, 0.9152]]}, "definitions": "The barrier for holes is the channel's valence edge less the insulator's, and that for electrons is the insulator's conduction edge less the channel's. By our own rule, the glass's valence edge passes over one filled level for every 20 anions, which in oxides usually puts it 0.2 to 0.7 eV under the highest, and with nitrogen can put it further. Its conduction edge passes over up to as many empty levels that are spread over fewer than ten atoms.", "run_times": ["r²SCAN and HSE06 on the channel's crystal (4 atoms): 11 s on 16 vCPUs (Intel Xeon).", "melt, quench and vibrations of the glass with PET-MAD, 6 runs (104 atoms): 727 to 1,885 s each on 4 vCPUs (AMD EPYC, Intel Xeon).", "r²SCAN relaxation of the glass in the DFT code, 6 runs (104 atoms): 134 to 564 s each on 16 vCPUs (AMD EPYC, Intel Xeon).", "levels of the glass in the DFT code, once with HSE06 and twice with dielectric-dependent PBE0, 6 runs (104 atoms): 383 to 716 s each on 16 vCPUs (AMD EPYC, Intel Xeon).", "melt and quench of the insulator on the channel with PET-MAD, 10 runs (287 atoms): 811 to 1,988 s each on 16 vCPUs (AMD EPYC, Intel Xeon).", "r²SCAN relaxation of the stack in the DFT code, 10 runs (377 atoms): 428 to 2,160 s each on 16 vCPUs (AMD EPYC, Intel Xeon)."]}